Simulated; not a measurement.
{"material": "amorphous Si₀.₉P₀.₁O₂.₀₅ on 4H-SiC", "family": "amorphous insulators on GaN and silicon carbide", "design": {"channel": "4H-SiC", "host": "Si", "guest": "P", "share": 0.1, "nitrogen": 0}, "what": "one periodic stack of amorphous Si₀.₉P₀.₁O₂.₀₅ and 4H-SiC(0001), with two interfaces", "formula": "C120H24O84P4Si151", "method": "Quenched from the melt with the learned potential PET-MAD, and partly relaxed in r²SCAN with the channel's inner planes held. The barriers use this stack's line-up, HSE06 edges for the channel, and dielectric-dependent PBE0 edges for the vibrating glass. The channel is two mirrored halves, whose backs are capped with hydrogen and face each other across a gap.", "check_against_measurements": {"summary": "Barriers for holes were compared with 18 photoemission values from three groups, mostly of simple oxides on GaN. A change of insulator within one group's values was 0.63 eV off, against 1.03 eV for predicting no change, but among the metal oxides alone it was hardly better than predicting no change. Barriers for electrons failed the same check (1.6 eV off, no better than no change), and oxynitrides, the interface's own dipole and the other properties are unchecked.", "properties": {"barrier for holes": {"bar": "missed, with an error in a change of 0.63 eV, where 0.5 was allowed and predicting no change gives 1.03", "least_change_taken_as_resolved": "0.65 eV"}}, "failed": {"barrier for electrons": "an error in a change of 1.63 eV, against a bar of 0.50 and 1.60 for predicting no change"}}, "known_limit": "Against 12 measured cases on GaN and SiC, ten of this method's conduction edges were within about 0.8 eV, as often high as low. MgO's was about 3 eV too low, and that of an oxide of Al and Ti 1.5 eV too high. So a change in the barrier for electrons between insulators was no better than predicting none.", "caveats": ["By our own rule, a cell is partly crystallised if its cations' strongest Bragg peak is over half a perfect crystal's. Glassy ones have 0.15 to 0.4 of it, and some lie between.", "The hybrid's gaps of these glasses can miss those of real films by about 2 eV either way. Silica's is 9.9 eV against a measured 8.9 (Afanas'ev and Stesmans, 2000), and MgO's barriers on GaN are 2.3 eV for holes and 0.1 for electrons, against a measured 1.2 and 2.8 (Supardan and colleagues, 2019)."], "against_photoemission": "This very pair wasn't compared. In the check's SiO₂ on 4H-SiC, the insulator's conduction edge over the channel's valence edge is 0.13 eV above one group's measured value, and the barrier for holes is 0.88 eV above one group's measured value. This design may miss by another amount.", "quench_ps": 13.8, "partly_crystallised": false, "strongest_bragg_peak_of_the_cations": 0.29, "barriers_ev": {"electrons": 2.998, "holes": 3.581}, "r2scan_gap_at_one_k_point_ev": 2.918, "largest_force_left_ev_angstrom": 0.018, "structure_from_learned_potential": {"lattice_angstrom": [[9.228, 5.328, 0.0], [-9.228, 5.328, 0.0], [0.0, 0.0, 45.867]], "sites_fractional": [["Si", 0.9961, 0.4919, 0.596], ["Si", 0.1702, 0.8363, 0.5959], ["Si", 0.9982, 0.9979, 0.5962], ["Si", 0.1637, 0.333, 0.5949], ["Si", 0.3287, 0.6689, 0.5982], ["Si", 0.3282, 0.1713, 0.5975], ["Si", 0.4961, 0.4993, 0.5975], ["Si", 0.663, 0.8339, 0.5982], ["Si", 0.4995, 0.0104, 0.5988], ["Si", 0.6649, 0.346, 0.5993], ["Si", 0.8473, 0.6677, 0.599], ["Si", 0.8337, 0.1672, 0.5968], ["C", 0.1627, 0.6644, 0.5835], ["C", 0.334, 0.0062, 0.5837], ["C", 0.1631, 0.1661, 0.5827], ["C", 0.3331, 0.504, 0.5841], ["C", 0.4971, 0.8377, 0.5851], ["C", 0.4969, 0.3346, 0.5836], ["C", 0.6713, 0.6672, 0.5865], ["C", 0.83, 0.9985, 0.5839], ["C", 0.6677, 0.1747, 0.5858], ["C", 0.8335, 0.4999, 0.5835], ["C", 0.0025, 0.8342, 0.5832], ["C", 0.9977, 0.3304, 0.5812], ["Si", 0.1659, 0.6659, 0.5424], ["Si", 0.3338, 0.0015, 0.5426], ["Si", 0.1661, 0.1663, 0.542], ["Si", 0.3335, 0.5012, 0.5426], ["Si", 0.4993, 0.8344, 0.5432], ["Si", 0.4996, 0.3332, 0.5426], ["Si", 0.6682, 0.6668, 0.5436], ["Si", 0.8326, 0.9997, 0.5426], ["Si", 0.6668, 0.1687, 0.5434], ["Si", 0.833, 0.4998, 0.5425], ["Si", 1.0, 0.8328, 0.5423], ["Si", 0.9993, 0.3326, 0.5414], ["C", 0.1667, 0.5, 0.529], ["C", 0.3333, 0.8333, 0.529], ["C", 0.1667, 1.0, 0.529], ["C", 0.3333, 0.3333, 0.529], ["C", 0.5, 0.6667, 0.529], ["C", 0.5, 0.1667, 0.529], ["C", 0.6667, 0.5, 0.529], ["C", 0.8333, 0.8333, 0.529], ["C", 0.6667, 1.0, 0.529], ["C", 0.8333, 0.3333, 0.529], ["C", 0.0, 0.6667, 0.529], ["C", 0.0, 0.1667, 0.529], ["Si", 0.1667, 0.5, 0.4877], ["Si", 0.3333, 0.8333, 0.4877], ["Si", 0.1667, 1.0, 0.4877], ["Si", 0.3333, 0.3333, 0.4877], ["Si", 0.5, 0.6667, 0.4877], ["Si", 0.5, 0.1667, 0.4877], ["Si", 0.6667, 0.5, 0.4877], ["Si", 0.8333, 0.8333, 0.4877], ["Si", 0.6667, 1.0, 0.4877], ["Si", 0.8333, 0.3333, 0.4877], ["Si", 0.0, 0.6667, 0.4877], ["Si", 0.0, 0.1667, 0.4877], ["C", 0.1667, 0.6667, 0.4739], ["C", 0.3333, 0.0, 0.4739], ["C", 0.1667, 0.1667, 0.4739], ["C", 0.3333, 0.5, 0.4739], ["C", 0.5, 0.8333, 0.4739], ["C", 0.5, 0.3333, 0.4739], ["C", 0.6667, 0.6667, 0.4739], ["C", 0.8333, 0.0, 0.4739], ["C", 0.6667, 0.1667, 0.4739], ["C", 0.8333, 0.5, 0.4739], ["C", 0.0, 0.8333, 0.4739], ["C", 0.0, 0.3333, 0.4739], ["Si", 0.1667, 0.6667, 0.4328], ["Si", 0.3333, 0.0, 0.4328], ["Si", 0.1667, 0.1667, 0.4328], ["Si", 0.3333, 0.5, 0.4328], ["Si", 0.5, 0.8333, 0.4328], ["Si", 0.5, 0.3333, 0.4328], ["Si", 0.6667, 0.6667, 0.4328], ["Si", 0.8333, 0.0, 0.4328], ["Si", 0.6667, 0.1667, 0.4328], ["Si", 0.8333, 0.5, 0.4328], ["Si", 0.0, 0.8333, 0.4328], ["Si", 0.0, 0.3333, 0.4328], ["C", 1.0, 0.5, 0.4192], ["C", 0.1667, 0.8333, 0.4192], ["C", 0.0, 0.0, 0.4192], ["C", 0.1667, 0.3333, 0.4192], ["C", 0.3333, 0.6667, 0.4192], ["C", 0.3333, 0.1667, 0.4192], ["C", 0.5, 0.5, 0.4192], ["C", 0.6667, 0.8333, 0.4192], ["C", 0.5, 1.0, 0.4192], ["C", 0.6667, 0.3333, 0.4192], ["C", 0.8333, 0.6667, 0.4192], ["C", 0.8333, 0.1667, 0.4192], ["Si", 1.0, 0.5, 0.3779], ["Si", 0.1667, 0.8333, 0.3779], ["Si", 0.0, 0.0, 0.3779], ["Si", 0.1667, 0.3333, 0.3779], ["Si", 0.3333, 0.6667, 0.3779], ["Si", 0.3333, 0.1667, 0.3779], ["Si", 0.5, 0.5, 0.3779], ["Si", 0.6667, 0.8333, 0.3779], ["Si", 0.5, 1.0, 0.3779], ["Si", 0.6667, 0.3333, 0.3779], ["Si", 0.8333, 0.6667, 0.3779], ["Si", 0.8333, 0.1667, 0.3779], ["C", 0.1667, 0.6667, 0.3641], ["C", 0.3333, 0.0, 0.3641], ["C", 0.1667, 0.1667, 0.3641], ["C", 0.3333, 0.5, 0.3641], ["C", 0.5, 0.8333, 0.3641], ["C", 0.5, 0.3333, 0.3641], ["C", 0.6667, 0.6667, 0.3641], ["C", 0.8333, 0.0, 0.3641], ["C", 0.6667, 0.1667, 0.3641], ["C", 0.8333, 0.5, 0.3641], ["C", 0.0, 0.8333, 0.3641], ["C", 0.0, 0.3333, 0.3641], ["H", 0.1667, 0.6667, 0.3408], ["H", 0.3333, 0.0, 0.3408], ["H", 0.1667, 0.1667, 0.3408], ["H", 0.3333, 0.5, 0.3408], ["H", 0.5, 0.8333, 0.3408], ["H", 0.5, 0.3333, 0.3408], ["H", 0.6667, 0.6667, 0.3408], ["H", 0.8333, 0.0, 0.3408], ["H", 0.6667, 0.1667, 0.3408], ["H", 0.8333, 0.5, 0.3408], ["H", 0.0, 0.8333, 0.3408], ["H", 0.0, 0.3333, 0.3408], ["Si", 0.0048, 0.5036, 0.0006], ["Si", 0.1724, 0.8372, 0.0021], ["Si", 0.0025, 0.0048, 0.0001], ["Si", 0.1672, 0.3322, 0.0005], ["Si", 0.3357, 0.6692, 0.0019], ["Si", 0.3389, 0.1707, 0.9996], ["Si", 0.5027, 0.4974, 0.9983], ["Si", 0.6631, 0.833, 0.9986], ["Si", 0.5026, 0.9992, 0.0003], ["Si", 0.6671, 0.3353, 0.9991], ["Si", 0.8444, 0.6699, 0.9972], ["Si", 0.8397, 0.1685, 0.9997], ["C", 0.1691, 0.6683, 0.0153], ["C", 0.3385, 0.0045, 0.0136], ["C", 0.1704, 0.1677, 0.0139], ["C", 0.3359, 0.4994, 0.0126], ["C", 0.5025, 0.8346, 0.0154], ["C", 0.5028, 0.335, 0.0144], ["C", 0.6717, 0.6677, 0.0103], ["C", 0.8326, 0.9989, 0.0132], ["C", 0.6711, 0.169, 0.012], ["C", 0.8353, 0.5013, 0.0128], ["C", 0.0026, 0.8375, 0.0133], ["C", 0.0027, 0.3357, 0.0139], ["Si", 0.167, 0.6667, 0.0556], ["Si", 0.3344, 0.001, 0.055], ["Si", 0.1675, 0.1667, 0.055], ["Si", 0.3339, 0.4995, 0.0546], ["Si", 0.5007, 0.8338, 0.0555], ["Si", 0.5005, 0.3338, 0.055], ["Si", 0.6679, 0.6667, 0.0536], ["Si", 0.8326, 0.9994, 0.0546], ["Si", 0.6677, 0.1673, 0.0543], ["Si", 0.8332, 0.5004, 0.0544], ["Si", 0.9996, 0.8339, 0.0547], ["Si", 0.0003, 0.3339, 0.055], ["C", 0.1667, 0.5, 0.0685], ["C", 0.3333, 0.8333, 0.0685], ["C", 0.1667, 1.0, 0.0685], ["C", 0.3333, 0.3333, 0.0685], ["C", 0.5, 0.6667, 0.0685], ["C", 0.5, 0.1667, 0.0685], ["C", 0.6667, 0.5, 0.0685], ["C", 0.8333, 0.8333, 0.0685], ["C", 0.6667, 1.0, 0.0685], ["C", 0.8333, 0.3333, 0.0685], ["C", 0.0, 0.6667, 0.0685], ["C", 0.0, 0.1667, 0.0685], ["Si", 0.1667, 0.5, 0.1098], ["Si", 0.3333, 0.8333, 0.1098], ["Si", 0.1667, 1.0, 0.1098], ["Si", 0.3333, 0.3333, 0.1098], ["Si", 0.5, 0.6667, 0.1098], ["Si", 0.5, 0.1667, 0.1098], ["Si", 0.6667, 0.5, 0.1098], ["Si", 0.8333, 0.8333, 0.1098], ["Si", 0.6667, 1.0, 0.1098], ["Si", 0.8333, 0.3333, 0.1098], ["Si", 0.0, 0.6667, 0.1098], ["Si", 0.0, 0.1667, 0.1098], ["C", 0.1667, 0.6667, 0.1235], ["C", 0.3333, 0.0, 0.1235], ["C", 0.1667, 0.1667, 0.1235], ["C", 0.3333, 0.5, 0.1235], ["C", 0.5, 0.8333, 0.1235], ["C", 0.5, 0.3333, 0.1235], ["C", 0.6667, 0.6667, 0.1235], ["C", 0.8333, 0.0, 0.1235], ["C", 0.6667, 0.1667, 0.1235], ["C", 0.8333, 0.5, 0.1235], ["C", 0.0, 0.8333, 0.1235], ["C", 0.0, 0.3333, 0.1235], ["Si", 0.1667, 0.6667, 0.1647], ["Si", 0.3333, 0.0, 0.1647], ["Si", 0.1667, 0.1667, 0.1647], ["Si", 0.3333, 0.5, 0.1647], ["Si", 0.5, 0.8333, 0.1647], ["Si", 0.5, 0.3333, 0.1647], ["Si", 0.6667, 0.6667, 0.1647], ["Si", 0.8333, 0.0, 0.1647], ["Si", 0.6667, 0.1667, 0.1647], ["Si", 0.8333, 0.5, 0.1647], ["Si", 0.0, 0.8333, 0.1647], ["Si", 0.0, 0.3333, 0.1647], ["C", 1.0, 0.5, 0.1783], ["C", 0.1667, 0.8333, 0.1783], ["C", 0.0, 0.0, 0.1783], ["C", 0.1667, 0.3333, 0.1783], ["C", 0.3333, 0.6667, 0.1783], ["C", 0.3333, 0.1667, 0.1783], ["C", 0.5, 0.5, 0.1783], ["C", 0.6667, 0.8333, 0.1783], ["C", 0.5, 1.0, 0.1783], ["C", 0.6667, 0.3333, 0.1783], ["C", 0.8333, 0.6667, 0.1783], ["C", 0.8333, 0.1667, 0.1783], ["Si", 1.0, 0.5, 0.2196], ["Si", 0.1667, 0.8333, 0.2196], ["Si", 0.0, 0.0, 0.2196], ["Si", 0.1667, 0.3333, 0.2196], ["Si", 0.3333, 0.6667, 0.2196], ["Si", 0.3333, 0.1667, 0.2196], ["Si", 0.5, 0.5, 0.2196], ["Si", 0.6667, 0.8333, 0.2196], ["Si", 0.5, 1.0, 0.2196], ["Si", 0.6667, 0.3333, 0.2196], ["Si", 0.8333, 0.6667, 0.2196], ["Si", 0.8333, 0.1667, 0.2196], ["C", 0.1667, 0.6667, 0.2333], ["C", 0.3333, 0.0, 0.2333], ["C", 0.1667, 0.1667, 0.2333], ["C", 0.3333, 0.5, 0.2333], ["C", 0.5, 0.8333, 0.2333], ["C", 0.5, 0.3333, 0.2333], ["C", 0.6667, 0.6667, 0.2333], ["C", 0.8333, 0.0, 0.2333], ["C", 0.6667, 0.1667, 0.2333], ["C", 0.8333, 0.5, 0.2333], ["C", 0.0, 0.8333, 0.2333], ["C", 0.0, 0.3333, 0.2333], ["H", 0.1667, 0.6667, 0.2567], ["H", 0.3333, 0.0, 0.2567], ["H", 0.1667, 0.1667, 0.2567], ["H", 0.3333, 0.5, 0.2567], ["H", 0.5, 0.8333, 0.2567], ["H", 0.5, 0.3333, 0.2567], ["H", 0.6667, 0.6667, 0.2567], ["H", 0.8333, 0.0, 0.2567], ["H", 0.6667, 0.1667, 0.2567], ["H", 0.8333, 0.5, 0.2567], ["H", 0.0, 0.8333, 0.2567], ["H", 0.0, 0.3333, 0.2567], ["O", 0.4192, 0.8054, 0.9189], ["O", 0.5725, 0.4038, 0.6865], ["O", 0.8126, 0.2162, 0.7625], ["Si", 0.3188, 0.0091, 0.8061], ["P", 0.8238, 0.656, 0.859], ["Si", 0.4124, 0.286, 0.8828], ["O", 0.1268, 0.0962, 0.6788], ["O", 0.6047, 0.0696, 0.6873], ["Si", 0.6802, 0.8025, 0.666], ["O", 0.9859, 0.4545, 0.6311], ["O", 0.9023, 0.3986, 0.8393], ["O", 0.3993, 0.7737, 0.7845], ["Si", 0.5998, 0.9454, 0.7089], ["Si", 0.2376, 0.3579, 0.7559], ["O", 0.8959, 0.796, 0.7926], ["O", 0.3496, 0.6861, 0.9667], ["O", 0.0047, 0.8247, 0.6781], ["Si", 0.5556, 0.5245, 0.7618], ["O", 0.5503, 0.4543, 0.794], ["O", 0.3589, 0.1889, 0.9638], ["O", 0.686, 0.6702, 0.8637], ["O", 0.713, 0.0149, 0.9138], ["O", 0.4822, 0.4845, 0.6331], ["O", 0.6313, 0.8286, 0.9631], ["Si", 0.2908, 0.1955, 0.6674], ["O", 0.0305, 0.3159, 0.6788], ["O", 0.865, 0.6071, 0.8848], ["P", 0.0077, 0.1722, 0.9496], ["Si", 0.8427, 0.3723, 0.7529], ["Si", 0.0014, 0.3203, 0.6448], ["O", 0.6613, 0.3913, 0.6342], ["O", 0.9968, 0.9796, 0.631], ["O", 0.1501, 0.8882, 0.8138], ["O", 0.4784, 0.9087, 0.7332], ["O", 0.1433, 0.3075, 0.9649], ["O", 0.8716, 0.1728, 0.9641], ["Si", 0.5013, 0.329, 0.9487], ["Si", 0.9509, 0.6632, 0.6672], ["Si", 0.1817, 0.3657, 0.6966], ["O", 0.3612, 0.1771, 0.8078], ["O", 0.6448, 0.3332, 0.9634], ["O", 0.0046, 0.0337, 0.9643], ["Si", 0.8045, 0.4274, 0.8168], ["O", 0.1905, 0.2631, 0.7853], ["P", 0.6887, 0.0281, 0.8831], ["O", 0.1153, 0.3642, 0.8574], ["O", 0.952, 0.2164, 0.8142], ["O", 0.0395, 0.0367, 0.8202], ["O", 0.8867, 0.6758, 0.9618], ["O", 0.21, 0.7255, 0.7425], ["O", 0.6737, 0.9527, 0.7825], ["O", 0.8562, 0.1773, 0.6326], ["O", 0.2346, 0.5334, 0.7063], ["Si", 0.99, 0.957, 0.6659], ["O", 0.841, 0.5501, 0.6907], ["O", 0.1425, 0.2755, 0.7271], ["O", 0.4096, 0.986, 0.8314], ["Si", 0.5557, 0.7855, 0.7879], ["O", 0.5779, 0.7333, 0.8188], ["O", 0.3077, 0.3493, 0.6793], ["O", 0.1102, 0.7015, 0.9195], ["O", 0.8901, 0.6588, 0.6335], ["O", 0.9427, 0.0656, 0.7678], ["Si", 0.2569, 0.7226, 0.9041], ["O", 0.5692, 0.804, 0.6896], ["Si", 0.1624, 0.5593, 0.7358], ["O", 0.4984, 0.9787, 0.965], ["Si", 0.4854, 0.8306, 0.9512], ["Si", 0.357, 0.8466, 0.7581], ["O", 0.4988, 0.0395, 0.6339], ["O", 0.3037, 0.3479, 0.889], ["O", 0.3139, 0.1873, 0.6325], ["O", 0.4073, 0.5933, 0.861], ["O", 0.797, 0.5656, 0.8305], ["Si", 0.4623, 0.0348, 0.6686], ["Si", 0.0386, 0.6796, 0.9512], ["O", 0.6856, 0.6535, 0.6647], ["O", 0.6481, 0.8371, 0.6334], ["O", 0.9452, 0.8146, 0.8482], ["O", 0.3486, 0.1125, 0.8767], ["Si", 0.6025, 0.4822, 0.6548], ["O", 0.2187, 0.5577, 0.8979], ["O", 0.1446, 0.3279, 0.63], ["O", 0.5689, 0.0708, 0.8775], ["O", 0.1667, 0.826, 0.9669], ["O", 0.7134, 0.3421, 0.7301], ["O", 0.6271, 0.8807, 0.8657], ["O", 0.9888, 0.4666, 0.7343], ["O", 0.3482, 0.8659, 0.676], ["Si", 0.238, 0.7499, 0.6533], ["O", 0.4023, 0.4081, 0.7474], ["O", 0.4996, 0.4719, 0.9626], ["O", 0.311, 0.6739, 0.6339], ["O", 0.1904, 0.8399, 0.631], ["O", 0.3432, 0.9767, 0.7728], ["Si", 0.2601, 0.4634, 0.8766], ["O", 0.8565, 0.4598, 0.7831], ["Si", 0.4001, 0.9981, 0.8666], ["Si", 0.7926, 0.0577, 0.7591], ["Si", 0.9503, 0.28, 0.846], ["O", 0.0186, 0.1794, 0.9182], ["O", 0.0905, 0.641, 0.6698], ["Si", 0.0315, 0.1467, 0.7966], ["O", 0.5039, 0.3226, 0.9135], ["O", 0.6771, 0.5535, 0.7372], ["O", 0.4913, 0.3624, 0.8516], ["O", 0.0181, 0.5281, 0.9652], ["O", 0.3913, 0.1306, 0.6792], ["O", 0.2161, 0.4958, 0.7623], ["O", 0.7508, 0.0046, 0.726], ["P", 0.9976, 0.8746, 0.816], ["Si", 0.5697, 0.7176, 0.8533], ["O", 0.5678, 0.6804, 0.7644], ["Si", 0.6995, 0.4632, 0.7113], ["Si", 0.5067, 0.324, 0.8176], ["O", 0.8254, 0.1445, 0.8654], ["O", 0.6405, 0.2918, 0.817], ["O", 0.2887, 0.8346, 0.8772], ["O", 0.8363, 0.9342, 0.6758]]}, "structure_after_r2scan": {"lattice_angstrom": [[9.228, 5.328, 0.0], [-9.228, 5.328, 0.0], [0.0, 0.0, 45.867]], "sites_fractional": [["Si", 0.995, 0.4902, 0.596], ["Si", 0.1688, 0.8339, 0.5959], ["Si", 0.9968, 0.9953, 0.5965], ["Si", 0.1627, 0.331, 0.5951], ["Si", 0.3273, 0.6666, 0.5981], ["Si", 0.3268, 0.1687, 0.5977], ["Si", 0.495, 0.497, 0.5977], ["Si", 0.6618, 0.8312, 0.5985], ["Si", 0.4985, 0.0078, 0.599], ["Si", 0.6635, 0.343, 0.5991], ["Si", 0.8449, 0.6649, 0.5991], ["Si", 0.8326, 0.165, 0.5969], ["C", 0.1617, 0.6626, 0.5834], ["C", 0.3329, 0.004, 0.5839], ["C", 0.1618, 0.164, 0.583], ["C", 0.332, 0.5019, 0.5843], ["C", 0.4964, 0.8356, 0.5853], ["C", 0.4954, 0.3322, 0.5837], ["C", 0.6696, 0.6652, 0.5865], ["C", 0.8289, 0.9963, 0.5842], ["C", 0.6666, 0.1723, 0.5859], ["C", 0.8325, 0.498, 0.5836], ["C", 0.0012, 0.8319, 0.5833], ["C", 0.997, 0.3288, 0.5813], ["Si", 0.1656, 0.6655, 0.5424], ["Si", 0.3336, 0.0012, 0.5427], ["Si", 0.1657, 0.1658, 0.5422], ["Si", 0.3333, 0.5008, 0.5427], ["Si", 0.4991, 0.8341, 0.5433], ["Si", 0.4992, 0.3327, 0.5427], ["Si", 0.668, 0.6664, 0.5437], ["Si", 0.8324, 0.9993, 0.5428], ["Si", 0.6666, 0.1683, 0.5434], ["Si", 0.8329, 0.4995, 0.5426], ["Si", 0.9998, 0.8324, 0.5424], ["Si", 0.9992, 0.3323, 0.5415], ["C", 0.1667, 0.5, 0.529], ["C", 0.3333, 0.8333, 0.529], ["C", 0.1667, 1.0, 0.529], ["C", 0.3333, 0.3333, 0.529], ["C", 0.5, 0.6667, 0.529], ["C", 0.5, 0.1667, 0.529], ["C", 0.6667, 0.5, 0.529], ["C", 0.8333, 0.8333, 0.529], ["C", 0.6667, 1.0, 0.529], ["C", 0.8333, 0.3333, 0.529], ["C", 0.0, 0.6667, 0.529], ["C", 0.0, 0.1667, 0.529], ["Si", 0.1667, 0.5, 0.4877], ["Si", 0.3333, 0.8333, 0.4877], ["Si", 0.1667, 1.0, 0.4877], ["Si", 0.3333, 0.3333, 0.4877], ["Si", 0.5, 0.6667, 0.4877], ["Si", 0.5, 0.1667, 0.4877], ["Si", 0.6667, 0.5, 0.4877], ["Si", 0.8333, 0.8333, 0.4877], ["Si", 0.6667, 1.0, 0.4877], ["Si", 0.8333, 0.3333, 0.4877], ["Si", 0.0, 0.6667, 0.4877], ["Si", 0.0, 0.1667, 0.4877], ["C", 0.1667, 0.6667, 0.4739], ["C", 0.3333, 0.0, 0.4739], ["C", 0.1667, 0.1667, 0.4739], ["C", 0.3333, 0.5, 0.4739], ["C", 0.5, 0.8333, 0.4739], ["C", 0.5, 0.3333, 0.4739], ["C", 0.6667, 0.6667, 0.4739], ["C", 0.8333, 0.0, 0.4739], ["C", 0.6667, 0.1667, 0.4739], ["C", 0.8333, 0.5, 0.4739], ["C", 0.0, 0.8333, 0.4739], ["C", 0.0, 0.3333, 0.4739], ["Si", 0.1667, 0.6667, 0.4328], ["Si", 0.3333, 0.0, 0.4328], ["Si", 0.1667, 0.1667, 0.4328], ["Si", 0.3333, 0.5, 0.4328], ["Si", 0.5, 0.8333, 0.4328], ["Si", 0.5, 0.3333, 0.4328], ["Si", 0.6667, 0.6667, 0.4328], ["Si", 0.8333, 0.0, 0.4328], ["Si", 0.6667, 0.1667, 0.4328], ["Si", 0.8333, 0.5, 0.4328], ["Si", 0.0, 0.8333, 0.4328], ["Si", 0.0, 0.3333, 0.4328], ["C", 1.0, 0.5, 0.4192], ["C", 0.1667, 0.8333, 0.4192], ["C", 0.0, 0.0, 0.4192], ["C", 0.1667, 0.3333, 0.4192], ["C", 0.3333, 0.6667, 0.4192], ["C", 0.3333, 0.1667, 0.4192], ["C", 0.5, 0.5, 0.4192], ["C", 0.6667, 0.8333, 0.4192], ["C", 0.5, 1.0, 0.4192], ["C", 0.6667, 0.3333, 0.4192], ["C", 0.8333, 0.6667, 0.4192], ["C", 0.8333, 0.1667, 0.4192], ["Si", 1.0, 0.5, 0.3779], ["Si", 0.1667, 0.8333, 0.3779], ["Si", 0.0, 0.0, 0.3779], ["Si", 0.1667, 0.3333, 0.3779], ["Si", 0.3333, 0.6667, 0.3779], ["Si", 0.3333, 0.1667, 0.3779], ["Si", 0.5, 0.5, 0.3779], ["Si", 0.6667, 0.8333, 0.3779], ["Si", 0.5, 1.0, 0.3779], ["Si", 0.6667, 0.3333, 0.3779], ["Si", 0.8333, 0.6667, 0.3779], ["Si", 0.8333, 0.1667, 0.3779], ["C", 0.1667, 0.6667, 0.3641], ["C", 0.3333, 0.0, 0.3641], ["C", 0.1667, 0.1667, 0.3641], ["C", 0.3333, 0.5, 0.3641], ["C", 0.5, 0.8333, 0.3641], ["C", 0.5, 0.3333, 0.3641], ["C", 0.6667, 0.6667, 0.3641], ["C", 0.8333, 0.0, 0.3641], ["C", 0.6667, 0.1667, 0.3641], ["C", 0.8333, 0.5, 0.3641], ["C", 0.0, 0.8333, 0.3641], ["C", 0.0, 0.3333, 0.3641], ["H", 0.1667, 0.6667, 0.3408], ["H", 0.3333, 0.0, 0.3408], ["H", 0.1667, 0.1667, 0.3408], ["H", 0.3333, 0.5, 0.3408], ["H", 0.5, 0.8333, 0.3408], ["H", 0.5, 0.3333, 0.3408], ["H", 0.6667, 0.6667, 0.3408], ["H", 0.8333, 0.0, 0.3408], ["H", 0.6667, 0.1667, 0.3408], ["H", 0.8333, 0.5, 0.3408], ["H", 0.0, 0.8333, 0.3408], ["H", 0.0, 0.3333, 0.3408], ["Si", 0.0039, 0.5027, 0.0008], ["Si", 0.1706, 0.8357, 0.002], ["Si", 0.0014, 0.0037, 0.0002], ["Si", 0.1662, 0.3315, 0.0007], ["Si", 0.3344, 0.6681, 0.002], ["Si", 0.3377, 0.1694, 0.9999], ["Si", 0.5014, 0.4966, 0.9985], ["Si", 0.662, 0.8318, 0.9989], ["Si", 0.5011, 0.9978, 0.0003], ["Si", 0.6663, 0.3343, 0.9993], ["Si", 0.8427, 0.6683, 0.9974], ["Si", 0.8384, 0.1677, 0.9999], ["C", 0.1684, 0.6676, 0.0154], ["C", 0.3369, 0.0029, 0.0135], ["C", 0.1696, 0.167, 0.0139], ["C", 0.3349, 0.4987, 0.0126], ["C", 0.5014, 0.8337, 0.0155], ["C", 0.502, 0.3342, 0.0145], ["C", 0.6707, 0.6667, 0.0104], ["C", 0.8316, 0.998, 0.0132], ["C", 0.6698, 0.1678, 0.0119], ["C", 0.8342, 0.4999, 0.013], ["C", 0.0015, 0.8366, 0.0133], ["C", 0.0018, 0.3351, 0.014], ["Si", 0.1669, 0.6666, 0.0556], ["Si", 0.334, 0.0007, 0.0549], ["Si", 0.1675, 0.1665, 0.0549], ["Si", 0.3336, 0.4992, 0.0545], ["Si", 0.5005, 0.8337, 0.0555], ["Si", 0.5003, 0.3336, 0.055], ["Si", 0.6678, 0.6665, 0.0536], ["Si", 0.8323, 0.999, 0.0546], ["Si", 0.6674, 0.1669, 0.0543], ["Si", 0.8329, 0.5, 0.0544], ["Si", 0.9994, 0.8339, 0.0546], ["Si", 0.0002, 0.3339, 0.055], ["C", 0.1667, 0.5, 0.0685], ["C", 0.3333, 0.8333, 0.0685], ["C", 0.1667, 1.0, 0.0685], ["C", 0.3333, 0.3333, 0.0685], ["C", 0.5, 0.6667, 0.0685], ["C", 0.5, 0.1667, 0.0685], ["C", 0.6667, 0.5, 0.0685], ["C", 0.8333, 0.8333, 0.0685], ["C", 0.6667, 1.0, 0.0685], ["C", 0.8333, 0.3333, 0.0685], ["C", 0.0, 0.6667, 0.0685], ["C", 0.0, 0.1667, 0.0685], ["Si", 0.1667, 0.5, 0.1098], ["Si", 0.3333, 0.8333, 0.1098], ["Si", 0.1667, 1.0, 0.1098], ["Si", 0.3333, 0.3333, 0.1098], ["Si", 0.5, 0.6667, 0.1098], ["Si", 0.5, 0.1667, 0.1098], ["Si", 0.6667, 0.5, 0.1098], ["Si", 0.8333, 0.8333, 0.1098], ["Si", 0.6667, 1.0, 0.1098], ["Si", 0.8333, 0.3333, 0.1098], ["Si", 0.0, 0.6667, 0.1098], ["Si", 0.0, 0.1667, 0.1098], ["C", 0.1667, 0.6667, 0.1235], ["C", 0.3333, 0.0, 0.1235], ["C", 0.1667, 0.1667, 0.1235], ["C", 0.3333, 0.5, 0.1235], ["C", 0.5, 0.8333, 0.1235], ["C", 0.5, 0.3333, 0.1235], ["C", 0.6667, 0.6667, 0.1235], ["C", 0.8333, 0.0, 0.1235], ["C", 0.6667, 0.1667, 0.1235], ["C", 0.8333, 0.5, 0.1235], ["C", 0.0, 0.8333, 0.1235], ["C", 0.0, 0.3333, 0.1235], ["Si", 0.1667, 0.6667, 0.1647], ["Si", 0.3333, 0.0, 0.1647], ["Si", 0.1667, 0.1667, 0.1647], ["Si", 0.3333, 0.5, 0.1647], ["Si", 0.5, 0.8333, 0.1647], ["Si", 0.5, 0.3333, 0.1647], ["Si", 0.6667, 0.6667, 0.1647], ["Si", 0.8333, 0.0, 0.1647], ["Si", 0.6667, 0.1667, 0.1647], ["Si", 0.8333, 0.5, 0.1647], ["Si", 0.0, 0.8333, 0.1647], ["Si", 0.0, 0.3333, 0.1647], ["C", 1.0, 0.5, 0.1783], ["C", 0.1667, 0.8333, 0.1783], ["C", 0.0, 0.0, 0.1783], ["C", 0.1667, 0.3333, 0.1783], ["C", 0.3333, 0.6667, 0.1783], ["C", 0.3333, 0.1667, 0.1783], ["C", 0.5, 0.5, 0.1783], ["C", 0.6667, 0.8333, 0.1783], ["C", 0.5, 1.0, 0.1783], ["C", 0.6667, 0.3333, 0.1783], ["C", 0.8333, 0.6667, 0.1783], ["C", 0.8333, 0.1667, 0.1783], ["Si", 1.0, 0.5, 0.2196], ["Si", 0.1667, 0.8333, 0.2196], ["Si", 0.0, 0.0, 0.2196], ["Si", 0.1667, 0.3333, 0.2196], ["Si", 0.3333, 0.6667, 0.2196], ["Si", 0.3333, 0.1667, 0.2196], ["Si", 0.5, 0.5, 0.2196], ["Si", 0.6667, 0.8333, 0.2196], ["Si", 0.5, 1.0, 0.2196], ["Si", 0.6667, 0.3333, 0.2196], ["Si", 0.8333, 0.6667, 0.2196], ["Si", 0.8333, 0.1667, 0.2196], ["C", 0.1667, 0.6667, 0.2333], ["C", 0.3333, 0.0, 0.2333], ["C", 0.1667, 0.1667, 0.2333], ["C", 0.3333, 0.5, 0.2333], ["C", 0.5, 0.8333, 0.2333], ["C", 0.5, 0.3333, 0.2333], ["C", 0.6667, 0.6667, 0.2333], ["C", 0.8333, 0.0, 0.2333], ["C", 0.6667, 0.1667, 0.2333], ["C", 0.8333, 0.5, 0.2333], ["C", 0.0, 0.8333, 0.2333], ["C", 0.0, 0.3333, 0.2333], ["H", 0.1667, 0.6667, 0.2567], ["H", 0.3333, 0.0, 0.2567], ["H", 0.1667, 0.1667, 0.2567], ["H", 0.3333, 0.5, 0.2567], ["H", 0.5, 0.8333, 0.2567], ["H", 0.5, 0.3333, 0.2567], ["H", 0.6667, 0.6667, 0.2567], ["H", 0.8333, 0.0, 0.2567], ["H", 0.6667, 0.1667, 0.2567], ["H", 0.8333, 0.5, 0.2567], ["H", 0.0, 0.8333, 0.2567], ["H", 0.0, 0.3333, 0.2567], ["O", 0.415, 0.8003, 0.9191], ["O", 0.5703, 0.3946, 0.6861], ["O", 0.8139, 0.2097, 0.7634], ["Si", 0.3185, 0.002, 0.8072], ["P", 0.8168, 0.6441, 0.8599], ["Si", 0.4093, 0.2803, 0.8834], ["O", 0.1232, 0.0897, 0.6792], ["O", 0.6007, 0.065, 0.688], ["Si", 0.6763, 0.7964, 0.6664], ["O", 0.9847, 0.4524, 0.6312], ["O", 0.895, 0.3856, 0.8395], ["O", 0.3953, 0.7637, 0.7847], ["Si", 0.5965, 0.9405, 0.7093], ["Si", 0.2293, 0.3471, 0.7567], ["O", 0.8995, 0.7793, 0.7934], ["O", 0.3481, 0.6848, 0.9669], ["O", 0.999, 0.8184, 0.6786], ["Si", 0.5489, 0.5136, 0.7621], ["O", 0.544, 0.4454, 0.7945], ["O", 0.3587, 0.1873, 0.964], ["O", 0.6826, 0.6645, 0.8642], ["O", 0.7073, 0.9974, 0.9145], ["O", 0.4813, 0.4811, 0.6333], ["O", 0.6286, 0.8255, 0.9634], ["Si", 0.2871, 0.189, 0.6677], ["O", 0.0275, 0.311, 0.6789], ["O", 0.8541, 0.593, 0.8859], ["P", 0.0064, 0.1715, 0.9499], ["Si", 0.8387, 0.3639, 0.7534], ["Si", 0.9999, 0.3179, 0.6449], ["O", 0.6594, 0.3866, 0.6342], ["O", 0.9932, 0.9743, 0.6314], ["O", 0.152, 0.8785, 0.8159], ["O", 0.4754, 0.9034, 0.7338], ["O", 0.142, 0.3064, 0.9649], ["O", 0.8705, 0.1724, 0.9642], ["Si", 0.5005, 0.3279, 0.9492], ["Si", 0.9465, 0.6574, 0.6675], ["Si", 0.1767, 0.3579, 0.6972], ["O", 0.3543, 0.168, 0.809], ["O", 0.6444, 0.333, 0.9636], ["O", 0.0032, 0.033, 0.9643], ["Si", 0.7971, 0.4161, 0.8173], ["O", 0.1817, 0.252, 0.7861], ["P", 0.6832, 0.0171, 0.884], ["O", 0.1094, 0.3563, 0.858], ["O", 0.9441, 0.198, 0.816], ["O", 0.0358, 0.0219, 0.8206], ["O", 0.8836, 0.6728, 0.9619], ["O", 0.2069, 0.7181, 0.7432], ["O", 0.6678, 0.9442, 0.7824], ["O", 0.8551, 0.1752, 0.6327], ["O", 0.2307, 0.5253, 0.7073], ["Si", 0.9857, 0.9512, 0.6662], ["O", 0.8381, 0.5435, 0.6912], ["O", 0.135, 0.2663, 0.7277], ["O", 0.4135, 0.9836, 0.8324], ["Si", 0.5521, 0.7765, 0.788], ["O", 0.5758, 0.7262, 0.819], ["O", 0.3036, 0.3421, 0.6801], ["O", 0.1062, 0.6974, 0.9194], ["O", 0.8845, 0.654, 0.634], ["O", 0.9355, 0.0506, 0.7688], ["Si", 0.2528, 0.717, 0.9044], ["O", 0.5657, 0.799, 0.6901], ["Si", 0.1581, 0.5515, 0.7367], ["O", 0.496, 0.976, 0.9649], ["Si", 0.484, 0.8283, 0.9513], ["Si", 0.3541, 0.8393, 0.7587], ["O", 0.4984, 0.0366, 0.6342], ["O", 0.299, 0.3406, 0.8893], ["O", 0.3117, 0.183, 0.6329], ["O", 0.4022, 0.585, 0.8609], ["O", 0.7875, 0.5522, 0.8316], ["Si", 0.4592, 0.029, 0.6688], ["Si", 0.0348, 0.6765, 0.9512], ["O", 0.6799, 0.6464, 0.6661], ["O", 0.6454, 0.8301, 0.6337], ["O", 0.9432, 0.8004, 0.8491], ["O", 0.3466, 0.1067, 0.8775], ["Si", 0.6009, 0.4769, 0.6547], ["O", 0.2153, 0.552, 0.8981], ["O", 0.1433, 0.3261, 0.6303], ["O", 0.5651, 0.0627, 0.8796], ["O", 0.1628, 0.8228, 0.9668], ["O", 0.7099, 0.3324, 0.7304], ["O", 0.62, 0.8729, 0.8655], ["O", 0.9846, 0.4602, 0.7351], ["O", 0.3457, 0.86, 0.676], ["Si", 0.2344, 0.745, 0.6532], ["O", 0.3941, 0.3969, 0.7483], ["O", 0.4982, 0.4705, 0.9627], ["O", 0.3077, 0.6695, 0.6339], ["O", 0.1877, 0.836, 0.6312], ["O", 0.3417, 0.9691, 0.774], ["Si", 0.2552, 0.4562, 0.877], ["O", 0.8494, 0.4499, 0.7837], ["Si", 0.3986, 0.9925, 0.8675], ["Si", 0.7895, 0.0495, 0.7595], ["Si", 0.9438, 0.2685, 0.847], ["O", 0.016, 0.1785, 0.9184], ["O", 0.0876, 0.6374, 0.6702], ["Si", 0.0246, 0.1321, 0.7976], ["O", 0.5021, 0.3207, 0.9139], ["O", 0.6685, 0.5398, 0.7374], ["O", 0.4876, 0.356, 0.8521], ["O", 0.017, 0.5269, 0.9654], ["O", 0.3864, 0.1229, 0.6795], ["O", 0.2086, 0.4853, 0.7633], ["O", 0.7478, 0.9992, 0.7263], ["P", 0.9978, 0.8608, 0.817], ["Si", 0.565, 0.7096, 0.8534], ["O", 0.5647, 0.6712, 0.7646], ["Si", 0.6953, 0.453, 0.7114], ["Si", 0.5007, 0.3156, 0.8182], ["O", 0.8201, 0.1359, 0.8671], ["O", 0.6329, 0.2811, 0.8173], ["O", 0.2852, 0.8281, 0.8772], ["O", 0.8323, 0.9288, 0.6762]]}, "definitions": "The barrier for holes is the channel's valence edge less the insulator's, and that for electrons is the insulator's conduction edge less the channel's. By our own rule, the glass's valence edge passes over one filled level for every 20 anions, which in oxides usually puts it 0.2 to 0.7 eV under the highest, and with nitrogen can put it further. Its conduction edge passes over up to as many empty levels that are spread over fewer than ten atoms.", "run_times": ["r²SCAN and HSE06 on the channel's crystal (8 atoms): 8 s on 16 vCPUs (Intel Xeon).", "melt, quench and vibrations of the glass with PET-MAD, 6 runs (116 atoms): 1,612 to 3,331 s each on 4 vCPUs (AMD EPYC, Intel Xeon).", "r²SCAN relaxation of the glass in the DFT code, 6 runs (116 atoms): 200 to 483 s each on 16 vCPUs (AMD EPYC).", "levels of the glass in the DFT code, once with HSE06 and twice with dielectric-dependent PBE0, 6 runs (116 atoms): 255 to 432 s each on 16 vCPUs (AMD EPYC, Intel Xeon).", "melt and quench of the insulator on the channel with PET-MAD, 10 runs (287 atoms): 837 to 2,538 s each on 16 vCPUs (AMD EPYC, Intel Xeon).", "r²SCAN relaxation of the stack in the DFT code, 10 runs (383 atoms): 173 to 317 s each on 16 vCPUs (AMD EPYC)."]}